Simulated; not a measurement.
{"material": "amorphous Al₀.₈Si₀.₂O₀.₉₇N₀.₄₂ on Si", "family": "amorphous insulators on silicon, germanium and other cubic channels", "design": {"channel": "Si", "host": "Al", "guest": "Si", "share": 0.2, "nitrogen": 0.3}, "what": "one cell of amorphous Al₀.₈Si₀.₂O₀.₉₇N₀.₄₂", "formula": "Al42N22O52Si11", "method": "Quenched from the melt with the learned potential PET-MAD, which also gave the vibrations, and relaxed with its cell in r²SCAN (our DFT code). The gap with vibrations is from one snapshot, so its difference from the gap at rest is noisy. A gap is at Γ. It passes over one filled level for every 20 anions, and up to as many empty ones that are spread over fewer than ten atoms. Our DFT code is version 0.2.0, and VASP is version 6.6.1, in our patched build r10. PET-MAD gives forces in two ways, as the gradient of its energy and by a quicker direct prediction, which needn't agree with it. This cell was quenched with the gradient, and the glasses in the method's own check against measurements with the direct forces. The optical permittivity is from r²SCAN in VASP.", "check_against_measurements": {"summary": "This method failed its check, against internal photoemission from one group on 12 channels and photoemission from seven groups on silicon. Between channels, a change in the insulator's conduction edge over the channel's valence edge was 0.68 eV off (root mean square), where 0.5 was allowed and predicting no change gives 0.70. A change of insulator was 0.69 eV off for electrons, against 0.64, and 0.87 for holes, against 0.92. Without silica, both were about twice as far off as predicting no change. Against internal photoemission, the conduction edges of insulators other than silica lay 0.5 eV too low on silicon, on average, and 0.5 eV too high on germanium. Barriers for holes were 0.7 eV too high on average, and Al₂O₃'s and HfO₂'s on silicon 0.9 to 2.3 eV too high. Nine of the alloy channels weren't compared, SiGe among them. The channel's gap, which the barrier for electrons subtracts, is unchecked, as are the density, the permittivity and the bonds.", "properties": {}}, "caveats": ["By our own rule, a cell is partly crystallised if its cations' strongest Bragg peak is over half a perfect crystal's. Glassy ones have 0.15 to 0.4 of it, and some lie between.", "The hybrid's gaps of these glasses can miss those of real films by about 2 eV either way. Silica's is 9.9 eV against a measured 8.9 (Afanas'ev and Stesmans, 2000)."], "quench_ps": 13.8, "partly_crystallised": false, "density_g_cm3": 3.015, "optical_permittivity_zz": 3.127, "gap_ev": {"r2scan": 3.45, "hse06": 4.363, "dielectric_dependent_pbe0": 5.735, "dielectric_dependent_pbe0_with_vibrations": 5.558}, "cations": {"Al": {"anions_around": 4.31, "median_bond_angstrom": 1.832}, "Si": {"anions_around": 4.0, "median_bond_angstrom": 1.687}}, "largest_force_left_ev_angstrom": 0.036, "structure_from_learned_potential": {"lattice_angstrom": [[11.244, 0.0, 0.0], [0.0, 11.244, 0.0], [0.0, 0.0, 11.244]], "sites_fractional": [["O", 0.7737, 0.2958, 0.8891], ["O", 0.9433, 0.7542, 0.2434], ["Al", 0.2105, 0.6294, 0.0684], ["O", 0.8822, 0.5369, 0.9104], ["O", 0.0717, 0.7136, 0.0562], ["Al", 0.6603, 0.0808, 0.7191], ["O", 0.2806, 0.339, 0.9032], ["O", 0.1553, 0.7668, 0.3563], ["N", 0.0832, 0.3726, 0.2778], ["Al", 0.6527, 0.657, 0.4139], ["N", 0.8235, 0.7234, 0.0375], ["Al", 0.9717, 0.168, 0.0713], ["O", 0.5267, 0.386, 0.7936], ["Al", 0.7856, 0.5409, 0.2601], ["O", 0.5752, 0.0817, 0.1785], ["Al", 0.2316, 0.8486, 0.2509], ["O", 0.6833, 0.4465, 0.6557], ["Al", 0.0437, 0.4194, 0.4269], ["Al", 0.9118, 0.3732, 0.9015], ["O", 0.3143, 0.2832, 0.3982], ["Al", 0.6077, 0.5391, 0.7799], ["Al", 0.4635, 0.1994, 0.15], ["Al", 0.8423, 0.8897, 0.0562], ["Al", 0.8064, 0.482, 0.564], ["O", 0.8074, 0.1377, 0.0777], ["O", 0.7194, 0.6558, 0.8177], ["Al", 0.4733, 0.9665, 0.2486], ["Al", 0.7964, 0.1499, 0.4985], ["N", 0.746, 0.1799, 0.3463], ["Al", 0.6484, 0.8189, 0.2124], ["Al", 0.4463, 0.6625, 0.2147], ["O", 0.1456, 0.4912, 0.0813], ["O", 0.5805, 0.3653, 0.4566], ["O", 0.7597, 0.5356, 0.4195], ["O", 0.3979, 0.1553, 0.9948], ["N", 0.4916, 0.8062, 0.141], ["O", 0.094, 0.9319, 0.858], ["O", 0.6887, 0.4245, 0.2137], ["Al", 0.3736, 0.5879, 0.6183], ["Al", 0.2414, 0.3499, 0.2708], ["N", 0.608, 0.1365, 0.8623], ["Si", 0.2463, 0.6818, 0.8081], ["Si", 0.2751, 0.2412, 0.0043], ["N", 0.3069, 0.6964, 0.9516], ["Al", 0.0093, 0.2974, 0.6387], ["Al", 0.6479, 0.3031, 0.3253], ["N", 0.006, 0.3871, 0.7714], ["O", 0.6637, 0.1908, 0.6036], ["O", 0.9385, 0.1687, 0.5747], ["N", 0.499, 0.6346, 0.7081], ["N", 0.6504, 0.5141, 0.977], ["O", 0.3134, 0.6709, 0.4954], ["O", 0.7543, 0.9277, 0.1791], ["Al", 0.2373, 0.0447, 0.1278], ["Si", 0.9418, 0.6777, 0.1242], ["O", 0.2838, 0.675, 0.208], ["O", 0.9857, 0.9434, 0.0669], ["O", 0.0285, 0.9432, 0.5975], ["O", 0.9173, 0.3858, 0.5175], ["Si", 0.7592, 0.6129, 0.9531], ["N", 0.9167, 0.7756, 0.4844], ["Si", 0.9214, 0.9204, 0.4934], ["N", 0.6774, 0.7437, 0.5447], ["Al", 0.0745, 0.8349, 0.729], ["Al", 0.5778, 0.3315, 0.6128], ["Si", 0.0574, 0.0757, 0.3203], ["O", 0.1336, 0.369, 0.5523], ["Al", 0.6377, 0.9019, 0.5082], ["Si", 0.3829, 0.8215, 0.0188], ["N", 0.1623, 0.1403, 0.0127], ["Al", 0.5691, 0.774, 0.6731], ["O", 0.3705, 0.0449, 0.7691], ["O", 0.4529, 0.9057, 0.928], ["N", 0.254, 0.8873, 0.0829], ["O", 0.2635, 0.0356, 0.5838], ["N", 0.894, 0.8083, 0.7449], ["N", 0.3633, 0.2648, 0.6656], ["O", 0.5002, 0.6694, 0.368], ["Si", 0.2862, 0.1376, 0.6907], ["O", 0.3628, 0.8785, 0.3328], ["Al", 0.9219, 0.6449, 0.7942], ["Al", 0.095, 0.0841, 0.5755], ["Al", 0.6163, 0.2958, 0.9019], ["Al", 0.1161, 0.4991, 0.7581], ["O", 0.3945, 0.4517, 0.5384], ["N", 0.2768, 0.53, 0.7438], ["O", 0.487, 0.5284, 0.1551], ["Al", 0.1046, 0.8677, 0.0056], ["Al", 0.0883, 0.0948, 0.8646], ["O", 0.8155, 0.0608, 0.7542], ["Al", 0.4349, 0.3929, 0.386], ["O", 0.0779, 0.5733, 0.4135], ["O", 0.9743, 0.3353, 0.0501], ["Al", 0.471, 0.0546, 0.8952], ["O", 0.5952, 0.9013, 0.3474], ["O", 0.3135, 0.4864, 0.3225], ["O", 0.7021, 0.6785, 0.2618], ["Al", 0.4135, 0.7851, 0.4467], ["Al", 0.7899, 0.1242, 0.914], ["O", 0.7777, 0.947, 0.9277], ["Al", 0.0112, 0.7157, 0.3763], ["O", 0.8769, 0.5907, 0.6498], ["N", 0.1372, 0.1591, 0.7202], ["Si", 0.0312, 0.4307, 0.1496], ["O", 0.5016, 0.3017, 0.2671], ["O", 0.0012, 0.1548, 0.2201], ["Si", 0.792, 0.9157, 0.7847], ["O", 0.3668, 0.0789, 0.2083], ["Al", 0.2287, 0.6181, 0.3688], ["O", 0.1553, 0.9911, 0.2538], ["Si", 0.5909, 0.4501, 0.0986], ["O", 0.3061, 0.2923, 0.1382], ["Al", 0.3437, 0.9174, 0.66], ["N", 0.2459, 0.8015, 0.7145], ["N", 0.9222, 0.5352, 0.1737], ["Al", 0.7321, 0.0873, 0.2079], ["Al", 0.3625, 0.3865, 0.7828], ["O", 0.554, 0.3164, 0.0484], ["O", 0.7851, 0.9847, 0.5144], ["O", 0.9515, 0.1501, 0.9128], ["Al", 0.8275, 0.7328, 0.6058], ["O", 0.9568, 0.9874, 0.3733], ["N", 0.6538, 0.9128, 0.7147], ["N", 0.0866, 0.6578, 0.7986], ["N", 0.4733, 0.8711, 0.5699], ["O", 0.1171, 0.1401, 0.4316], ["Al", 0.2847, 0.3335, 0.5415]]}, "structure_after_r2scan": {"lattice_angstrom": [[11.172, 0.154, -0.296], [0.154, 11.354, -0.057], [-0.296, -0.057, 11.22]], "sites_fractional": [["O", 0.7718, 0.2981, 0.8828], ["O", 0.9504, 0.7592, 0.2429], ["Al", 0.2122, 0.6252, 0.0658], ["O", 0.8849, 0.5393, 0.9113], ["O", 0.0726, 0.7119, 0.0566], ["Al", 0.6518, 0.0872, 0.7127], ["O", 0.2848, 0.3395, 0.9073], ["O", 0.1614, 0.762, 0.3605], ["N", 0.0844, 0.3713, 0.2778], ["Al", 0.6565, 0.6602, 0.4118], ["N", 0.8254, 0.7288, 0.0356], ["Al", 0.9567, 0.1803, 0.0742], ["O", 0.5296, 0.3855, 0.7822], ["Al", 0.7892, 0.5472, 0.2586], ["O", 0.569, 0.0745, 0.1813], ["Al", 0.228, 0.8426, 0.2517], ["O", 0.6929, 0.4544, 0.6578], ["Al", 0.0468, 0.4194, 0.4272], ["Al", 0.9089, 0.3775, 0.8952], ["O", 0.3256, 0.2781, 0.3984], ["Al", 0.6139, 0.5409, 0.7846], ["Al", 0.4557, 0.1902, 0.1607], ["Al", 0.8403, 0.892, 0.0555], ["Al", 0.8127, 0.4853, 0.5648], ["O", 0.7975, 0.1408, 0.0769], ["O", 0.7277, 0.6625, 0.8123], ["Al", 0.4672, 0.9597, 0.2543], ["Al", 0.7891, 0.1513, 0.4973], ["N", 0.7489, 0.1838, 0.3414], ["Al", 0.6496, 0.8252, 0.2148], ["Al", 0.4492, 0.6642, 0.2135], ["O", 0.1454, 0.4907, 0.0844], ["O", 0.5968, 0.379, 0.4472], ["O", 0.7671, 0.5411, 0.4177], ["O", 0.405, 0.1563, 0.001], ["N", 0.4903, 0.8074, 0.1456], ["O", 0.0899, 0.9325, 0.8597], ["O", 0.6933, 0.432, 0.2059], ["Al", 0.3799, 0.5756, 0.6237], ["Al", 0.243, 0.3464, 0.2715], ["N", 0.6059, 0.1349, 0.8606], ["Si", 0.2443, 0.6797, 0.8079], ["Si", 0.2774, 0.2391, 0.0045], ["N", 0.3062, 0.6975, 0.9546], ["Al", 0.014, 0.2957, 0.6389], ["Al", 0.6577, 0.3134, 0.3158], ["N", 0.0064, 0.3878, 0.7711], ["O", 0.6557, 0.1988, 0.5994], ["O", 0.9332, 0.1716, 0.5743], ["N", 0.5015, 0.6366, 0.7118], ["N", 0.6501, 0.5288, 0.9679], ["O", 0.3216, 0.6541, 0.4966], ["O", 0.7527, 0.9297, 0.1762], ["Al", 0.2271, 0.043, 0.1329], ["Si", 0.9457, 0.6812, 0.1252], ["O", 0.285, 0.671, 0.2095], ["O", 0.9852, 0.938, 0.068], ["O", 0.0219, 0.9436, 0.5962], ["O", 0.9231, 0.3887, 0.5159], ["Si", 0.7629, 0.6201, 0.9507], ["N", 0.9133, 0.7777, 0.4775], ["Si", 0.915, 0.9216, 0.4868], ["N", 0.6774, 0.7433, 0.5468], ["Al", 0.0709, 0.8392, 0.7279], ["Al", 0.5825, 0.3514, 0.6057], ["Si", 0.0545, 0.0725, 0.3219], ["O", 0.1409, 0.363, 0.5515], ["Al", 0.6322, 0.9013, 0.5159], ["Si", 0.3808, 0.8229, 0.022], ["N", 0.1675, 0.1404, 0.0101], ["Al", 0.5718, 0.771, 0.6739], ["O", 0.3653, 0.0372, 0.7764], ["O", 0.4514, 0.9061, 0.9366], ["N", 0.2511, 0.8864, 0.086], ["O", 0.2518, 0.031, 0.5902], ["N", 0.8956, 0.812, 0.742], ["N", 0.3501, 0.2529, 0.6776], ["O", 0.5017, 0.6669, 0.3677], ["Si", 0.2758, 0.1309, 0.6997], ["O", 0.3624, 0.8711, 0.3345], ["Al", 0.9211, 0.6487, 0.7963], ["Al", 0.0844, 0.0824, 0.5769], ["Al", 0.6147, 0.294, 0.8947], ["Al", 0.1172, 0.4968, 0.7621], ["O", 0.4183, 0.4292, 0.554], ["N", 0.2789, 0.5266, 0.7431], ["O", 0.4882, 0.5351, 0.1436], ["Al", 0.1012, 0.8636, 0.0043], ["Al", 0.0825, 0.0937, 0.8689], ["O", 0.8106, 0.065, 0.7513], ["Al", 0.4433, 0.3869, 0.3854], ["O", 0.0822, 0.5717, 0.4135], ["O", 0.9692, 0.3401, 0.0491], ["Al", 0.4728, 0.0526, 0.9012], ["O", 0.5964, 0.9024, 0.3514], ["O", 0.3182, 0.4794, 0.3259], ["O", 0.7031, 0.6841, 0.2615], ["Al", 0.4092, 0.7746, 0.4504], ["Al", 0.785, 0.1237, 0.9108], ["O", 0.7779, 0.949, 0.9216], ["Al", 0.0161, 0.7162, 0.3793], ["O", 0.8853, 0.5952, 0.6476], ["N", 0.1263, 0.1556, 0.7249], ["Si", 0.0317, 0.4344, 0.1497], ["O", 0.507, 0.3011, 0.2628], ["O", 0.0046, 0.1536, 0.2169], ["Si", 0.7923, 0.921, 0.778], ["O", 0.3601, 0.0763, 0.2162], ["Al", 0.2321, 0.6111, 0.3666], ["O", 0.1524, 0.9861, 0.2588], ["Si", 0.5932, 0.4593, 0.0854], ["O", 0.3066, 0.2891, 0.1413], ["Al", 0.3369, 0.9107, 0.6619], ["N", 0.2384, 0.7983, 0.7147], ["N", 0.9243, 0.5415, 0.1742], ["Al", 0.7274, 0.0878, 0.2067], ["Al", 0.3622, 0.3789, 0.7844], ["O", 0.558, 0.3296, 0.0347], ["O", 0.7804, 0.9867, 0.5107], ["O", 0.9459, 0.1467, 0.9193], ["Al", 0.8329, 0.735, 0.6005], ["O", 0.9517, 0.9892, 0.3701], ["N", 0.6523, 0.9188, 0.7031], ["N", 0.0879, 0.6528, 0.8054], ["N", 0.465, 0.8655, 0.5723], ["O", 0.1119, 0.1387, 0.4357], ["Al", 0.2922, 0.3191, 0.5427]]}, "run_times": ["r²SCAN and HSE06 on the channel's crystal in our DFT code (8 atoms): 26 s on 16 vCPUs (Intel Xeon).", "melt and quench of the insulator on the channel with PET-MAD, 10 runs (245 atoms): 683 to 1,136 s each on 16 vCPUs (AMD EPYC, Intel Xeon).", "r²SCAN relaxation of the stack in our DFT code, 10 runs (245 atoms): 133 to 313 s each on 16 vCPUs (Intel Xeon).", "melt, quench and vibrations of the glass with PET-MAD, on its energy's gradient, 6 runs (127 atoms): 3,241 to 4,919 s each on 4 vCPUs (AMD EPYC, Intel Xeon).", "r²SCAN relaxation of the glass in our DFT code, 6 runs (127 atoms): 77 to 167 s each on 16 vCPUs (AMD EPYC).", "levels of the glass in our DFT code, once with HSE06 and twice with dielectric-dependent PBE0, 6 runs (127 atoms): 122 to 222 s each on 16 vCPUs (AMD EPYC, Intel Xeon)."]}